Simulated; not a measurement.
{"formula": "VSe2", "space_group": "P-6m2", "property": "magnetocrystalline anisotropy and orbital moments", "method": {"name": "r²SCAN with spin–orbit coupling, by second variation with a local stand-in for r²SCAN's exchange–correlation kernel in the spins' response", "program": "dft", "known_error": "Our tests hardly cover such a crystal, and so don't give its error."}, "notes": ["These values belong to the calculated collinear order, which may well not be the real one, and another order would have others.", "Orbital moments are means over a site's atoms, within atomic spheres, in second variation, and positive where parallel to the atom's spin.", "None of the insulators with first-row d³ or high-spin d⁵ ions that we set against measurement had a measured anisotropy over 0.3 meV per magnetic atom. Where the calculated one was larger, PBE and r²SCAN have differed by as much as a factor of two or three.", "The finest k-mesh has 1,024 points, with 139 empty bands and a smearing of 0.05 eV.", "The anisotropy is for 0 K, and includes the dipolar energy. We haven't tested the orbital moments against measurements.", "The remaining notes are on the crystal's structure and ground state.", "r²SCAN+rVV10 can choose the wrong magnetic order, or give one to a crystal that really has none."], "caution": "Some of these results are doubtful; see the notes after them.", "values": {"anisotropy_constant_MJ_per_m3": -0.92, "anisotropy_energy_meV_per_magnetic_atom": -0.36, "easy_plane_at_right_angles_to": "c", "direction_is_clear_of_the_known_error": null, "orbital_moments_μB": {"spins along c": {"V1": -0.009, "V2": -0.009, "V3": -0.009, "Se1": 0.002, "Se2": 0.002, "Se3": 0.002, "Se4": 0.002}, "spins along a": {"V1": 0.004, "V2": 0.004, "V3": 0.004, "Se1": 0.003, "Se2": 0.003, "Se3": 0.003, "Se4": 0.003}}}, "structure": {"cell": {"a": 3.337, "c": 25.548}, "sites": [["V", "1a", 0, 0, 0], ["V", "1d", "1/3", "2/3", 0.5], ["V", "2g", 0, 0, 0.2498], ["Se", "2g", 0, 0, 0.4381], ["Se", "2h", "1/3", "2/3", 0.0619], ["Se", "2i", "2/3", "1/3", 0.188], ["Se", "2i", "2/3", "1/3", 0.3118]], "relaxed_in": "r²SCAN+rVV10", "starting_structure": "a guess, made by putting other elements into another crystal's structure, and relaxing or resizing it with learned potentials"}, "ground_state": {"method": "r²SCAN+rVV10", "program": "dft", "energy_above_hull_meV_per_atom": 6, "magnetic_order": "ferrimagnetic", "kind_of_order_is_decided_in_this_method": false}, "notes_on_the_results": {"notes": ["In the calculated order, spins are parallel out to 5.78 Å, and opposed in all of the V1–V3 pairs at 6.38 Å and in none of the V1–V1 pairs at 6.67 Å. An element's sites are numbered as they come in the structure. The real crystal's pattern can be another.", "These values may be far off, even in sign, since it is an insulator whose V has 0 of one spin's d orbitals, and none of the other's, over 80% full.", "Spin–orbit coupling is added to the collinear state by second variation. In r²SCAN the spin moments within atomic spheres are V1 1.05, V2 1.06, V3 −1.05, Se1 −0.09, Se2 −0.09, Se3 0.09, Se4 0.10 μB. Without spin–orbit coupling, and on a rough k-mesh, the gap is about 0.4 eV.", "The spins come out lying in the plane at right angles to c. Along c they cost 0.356 meV per magnetic atom more, so K = −0.92 MJ/m³, to within about 0.01 from the k-points and their smearing.", "In meV per magnetic atom, the energy along a less that along c is made of −0.341 from spin–orbit coupling in second variation and −0.015 from the dipolar fields of every atom's moment, an anion's too (without a sample's shape). Half the change in each element's spin–orbit energy is V −0.128, Se −0.197. That splits what two elements cause together equally between them, and would add up to the first part if second order were exact.", "The DFT code's own check of how the spins respond is poor here, so second variation may be far off a self-consistent result.", "The remaining notes are on the crystal's structure and ground state.", "The crystal's relaxation moved far from the starting structure.", "The magnetic order is undecided, since the lowest states are too close to rank with confidence. Its opposed V moments are equal, as in an antiferromagnet, and it counts as ferrimagnetic only because no symmetry relates their sites.", "Calculated moments can open a gap as narrow as this crystal's in one that is really a metal, as r²SCAN's do in TaSe₂, though a real gap may also be wider."]}, "run_times": {"this_property": ["r²SCAN single point with force-theorem magnetic anisotropy (12 atoms, 128 k-points, spin-polarised): 2.5 min on 4 vCPUs (AMD EPYC).", "r²SCAN single point with force-theorem magnetic anisotropy (12 atoms, 128 k-points, 1,024-point k-mesh for the non-self-consistent bands, spin-polarised): 2.2 min on 16 vCPUs (AMD EPYC).", "pymatgen, Ewald sums of magnetic dipoles: 1 s on 4 vCPUs (AMD EPYC).", "Together these used 45 vCPU-minutes."]}}